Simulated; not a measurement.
{"formula": "NbS2F2", "space_group": "P-1", "property": "surface energy and band edges", "of": {"face": "(1 0 -2)", "termination": "half a plane of S, with half a plane of S at 0.43 Å and F at 0.95 Å beneath it as cut"}, "method": {"name": "r²SCAN+rVV10 on a slab, with HSE06 for the band edges that are marked so", "program": "dft", "known_error": "In our tests on ten faces, ionisation energies were on average 0.4 eV off in HSE06 and 0.8 in r²SCAN, and up to 1.1 and 1.7 too low (MgO), and seven faces' affinities 0.3 and 0.4 eV off on average, and up to 0.9 and 1.2; the surface energy is untested."}, "notes": ["Layers, chains or molecules can stay where the learned potential left them, with forces under the limit, so the outer atoms' moves are unsure.", "The cut isn't flat, but goes round some atoms.", "The cut breaks 3.9 Nb–F (2.14 Å) bonds per nm², for the two new faces together.", "The slab is bare and stoichiometric. A learned potential (PET-OMat) chose its cut and starting positions, from which r²SCAN+rVV10 relaxed it, with its middle held. A reconstruction may have been missed.", "The remaining notes are on the crystal's structure and ground state.", "The gap in r²SCAN+rVV10 is typically 20 to 30% too narrow, by our tests."], "values": {"surface_energy_J_per_m2": 0.32, "ionisation_energy_eV": 5.74, "electron_affinity_eV": 3.97, "ionisation_energy_hse06_eV": 6.22, "electron_affinity_hse06_eV": 3.59, "gap_at_face_eV": 1.77, "tensile_surface_stress_averaged_over_directions_N_per_m": 0.0, "outer_atoms_move_out_from_slab_middle_A": {"S": -0.06}}, "structure": {"cell": {"a": 5.3, "b": 5.846, "c": 6.778, "alpha": 97.71, "beta": 109.86, "gamma": 116.85}, "sites": [["Nb", "2i", 0.1379, 0.2746, 0.5001], ["S", "2i", 0.2032, 0.9199, 0.3135], ["S", "2i", 0.2333, 0.1412, 0.8391], ["F", "2i", 0.2111, 0.6483, 0.6784], ["F", "2i", 0.3615, 0.4991, 0.3215]], "relaxed_in": "r²SCAN+rVV10", "starting_structure": "a guess, made by putting other elements into another crystal's structure, and relaxing or resizing it with learned potentials", "slab": {"atoms": 60, "thickness_A": 19.4, "surface_cell": {"a": 5.85, "b": 8.78, "gamma": 89.0}}}, "ground_state": {"method": "r²SCAN+rVV10", "program": "dft", "energy_above_hull_meV_per_atom": 14, "magnetic_order": "none"}, "run_times": {"this_property": ["The learned potential PET-OMat, first guess at the structure, which DFT may not use (10 atoms): 10 s on 4 vCPUs (AMD EPYC).", "The learned potential PET-OMat, screening and relaxations of candidate slabs, 3 runs (at most 128 atoms): from 1.9 min (1 face) to 4.1 min (16 faces) on 16 vCPUs (AMD EPYC), summing to 8.0 min.", "r²SCAN+rVV10 relaxation in a fixed cell, 6 runs (cell with vacuum): from 13 s (30 atoms, 12 k-points, 4 steps) to 68 s (110 atoms, 4 k-points, 7 steps) on 16 vCPUs (AMD EPYC), summing to 3.2 min.", "r²SCAN+rVV10 single point, 9 runs (cell with vacuum): from 7 s (30 atoms, 9 k-points) to 51 s (110 atoms, 6 k-points) on 16 vCPUs (AMD EPYC), summing to 3.3 min.", "r²SCAN+rVV10 single point, 3 runs (10 atoms): from 9 s (80 k-points) to 11 s (96 k-points) on 4 vCPUs (AMD EPYC), summing to 30 s.", "r²SCAN+rVV10 single point with band energies, 3 runs (cell with vacuum): from 29 s (40 atoms, 16 k-points, bands at 38 k-points) to 97 s (110 atoms, 6 k-points, bands at 14 k-points) on 16 vCPUs (AMD EPYC), summing to 3.1 min.", "r²SCAN+rVV10 single point with band energies, 2 runs (10 atoms, bands at 1 k-point): 8 s (60 k-points) and 8 s (48 k-points) on 4 vCPUs (AMD EPYC).", "HSE06 single point with band energies (10 atoms, 60 k-points, bands at 4 k-points): 16 s on 16 vCPUs (AMD EPYC).", "HSE06 single point, 3 runs (cell with vacuum): from 35 s (30 atoms, 9 k-points) to 2.5 min (70 atoms, 4 k-points) on 16 vCPUs (AMD EPYC), summing to 4.1 min.", "Together these used 5.9 vCPU-hours.", "These runs were for 3 cuts of its faces together."]}}